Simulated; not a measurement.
{"formula": "Na2Mg2F7", "space_group": "Fd-3m", "property": "orbital make-up of the electronic states", "method": {"name": "r²SCAN, with Löwdin's projections of the states", "program": "our DFT code", "known_error": "In our tests on 61 crystals, our DFT code and VASP agreed within 0.05 eV on a centre and 1 point on a share nine times in ten, but another choice of orbitals often changes a share by 10 to 60% of itself, and typically moves a centre by 0.1 eV, or by 0.3 for an early metal's d and 0.7 for a metal's p."}, "notes": ["Our DFT code projects the states on free atoms' orbitals, made orthogonal by Löwdin's method, and our own script averages over energy, so counts and shares are approximate.", "A shell's centre is the mean energy of the middle 80% of its filled states, over all its element's atoms, and its marks are the means around their 10% and 90% points. Its count includes its share of the bonds, so a formally empty shell has one too.", "What a shell has below the lowest energy that is counted, as in the 2s bands of N, O and F, is left out, so its count can be short.", "Energies are from the Fermi level, and states are counted down to −12 eV. A shell may have gaps between its marks, so its centre is a mean and needn't be a level. Weight in a distant band can pull a mark far out, and the centre too.", "Densities of states are of both spins, and are converged to about 5%, except beside narrow peaks and in dips. Those at the Fermi level are averaged over about 0.1 eV, so beside a steep edge they take in its tail.", "The rest of the states lies in shells that aren't named, such as most elements' outer s, or in no orbital, as between the atoms. Most metals' empty p shells aren't projected on, so their neighbours' counts and shares take in part of that weight.", "The remaining notes are on the crystal's structure and ground state.", "r²SCAN can give a metal moments that are too large, or that the real one lacks, and can choose the wrong order."], "caution": "The crystal's structure or ground state is in some doubt; see the notes after the results.", "values": {"filled_shells": {"F 2p": {"electrons_per_atom": 5.7, "centre_eV": -1.16, "lower_mark_eV": -2.5, "upper_mark_eV": -0.3}}, "states_at_the_fermi_level_per_eV_per_atom": 1.08, "mean_states_per_eV_per_atom_in_ranges_from_the_fermi_level": {"−1.5 to 0 eV": 1.59, "−0.3 to 0 eV": 1.23, "0 to 0.3 eV": 0.31, "0 to 1.5 eV": 0.061}, "shares_at_the_fermi_level_percent": {"F 2p": 99, "the rest": 1}, "states_at_the_fermi_level_per_eV_per_atom_of_its_element": {"F 2p": 1.68}}, "structure": {"origin_choice": 2, "cell": {"a": 10.258}, "sites": [["Na", "16c", 0, 0, 0], ["Mg", "16d", 0.5, 0.5, 0.5], ["F", "8a", 0.125, 0.125, 0.125], ["F", "48f", 0.4266, 0.125, 0.125]], "relaxed_in": "r²SCAN", "starting_structure": "a calculated one from the Alexandria database"}, "ground_state": {"method": "r²SCAN", "program": "our DFT code", "energy_above_hull_meV_per_atom": 88, "magnetic_order": "ferromagnetic", "kind_of_order_is_decided_in_this_method": false}, "notes_on_the_results": {"notes": ["Within 1.5 eV of the Fermi level the density of states, per eV and atom and averaged over about 0.1 eV, is highest (2.61) at −0.45 eV. It stays above half of that from −0.97 to −0.28 eV. Within 1.5 eV of the Fermi level it is lowest (0.000) at the upper end of that range.", "The remaining notes are on the crystal's structure and ground state.", "The magnetic order is undecided, since the lowest states are too close to rank with confidence.", "The ground state's Fermi level lies less than 0.1 eV below a gap of about 7.9 eV, with 2 holes between them for every 22 atoms. The crystal's carriers and moments are those of holes in its anions' p bands. A functional without exact exchange spreads such holes too far, and so can a hybrid on the same symmetric structure. A real crystal would probably trap them, on single anions or in bonds between two, and not be a magnetic metal."]}, "run_times": {"this_property": ["Our DFT code, r²SCAN single point with density of states (22 atoms, 6×6×6 k-mesh, 11×11×11 k-mesh for the density of states, spin-polarised): 39 s on 16 vCPUs (Intel Xeon)."]}}